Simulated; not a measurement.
{"step": "CHCHC* → C2H2* + C*", "face": "NiSi(111)", "about": "Part of a network of reactions for the thermal atomic layer deposition of NiSi on itself. The slab was cut from the crystal at rev-vdW-DF2's lattice (a = 5.156, b = 3.364, c = 5.600 Å), and is 8.2 Å thick, with its lowest 57% of atoms held and Ni and Si outermost. In rev-vdW-DF2 it had the lowest surface energy, by only 1 to 3%, of 39 endings of 9 low-index faces that aren't polar, each in its smallest cell, at chemical potentials midway between those of the film's equilibria with its two neighbouring solids. In rev-vdW-DF2's tests of this slab with Cl, CO and an adatom, a finer k-mesh than the energies' moved an energy of adsorption by up to 0.01 eV (0.8%), a wider cell (where the site was the same) by 0.009 eV (0.7%), and more held layers by 0.03 eV (2.3%), where the percentages are of those energies' mean size.", "method": "Plane-wave PAW DFT in our DFT code. rev-vdW-DF2 made the structures and vibrations, from starts that learned potentials proposed, and r²SCAN+rVV10, optB88-vdW and RPBE are single points on those structures. optB88-vdW is close kin to rev-vdW-DF2, so their agreement shows little, and RPBE has no dispersion, so it binds large fragments too weakly. A star marks what is adsorbed. Each fragment is alone in its cell on a clean face, where a film that grows is crowded and rough. Energies are electronic, with no zero-point energy unless they say so. The slab is Ni42Si48, with its lowest 51 atoms held, in a cell of 1.16 nm² by 25 Å, with a dipole correction. Its k-mesh is 2×2 shifted for structures and 3×3 shifted for energies, which are extrapolated from a Gaussian smearing of 0.2 eV. Each energy had a search for lower electronic states. rev-vdW-DF2's also tested for a magnet, and the other methods have spin only where it found one. Wavenumbers are with the slab held still, so by the reduced mass the stretch of a bond to one of its atoms is too low, by up to about half where that atom is much the lighter. Reactants and products are each at their lowest found, and apart, from runs that aren't among those timed here. Atoms count as bonded within 1.22 times the sum of their covalent radii plus 0.1 Å, and hollows of different stacking aren't told apart.", "search": "The learned potential PET-MAD began 18 scans and 40 guesses with the bonds half made, and refined the lowest, which it also tried at 24 other places. Another learned potential climbed from 32 copies of the lowest tops. DFT tried 3 of the lowest paths, and a lower one may exist. Moves between sites and conformers are taken to be faster than the step. One calculator jumped between all these structures, which is the likely cause of any warning on its trajectory's energy.", "known_errors": ["Against 15 barriers of small molecules on Ru, Rh, Ir and NiAl, derived from measurements (three are those of functionals that match molecular beams, one of them RPBE), the mean absolute error was 0.41 eV (46% of the mean size) in rev-vdW-DF2, 0.50 (55%) in r²SCAN+rVV10, 0.35 (39%) in optB88-vdW and 0.16 (18%) in RPBE. On average rev-vdW-DF2 put the 7 from the gas 0.56 eV (77%) too low, the 5 splittings on the surface 0.29 eV (31%) too low and the 3 recombinations 0.28 eV (22%) too high. In rev-vdW-DF2, 29 differences between them of over 0.2 eV (0.87 on average) were 58% off, and 86% had the right sign. So rev-vdW-DF2 missed our pass mark (0.2 eV and 25%, with differences under 50% off and 85% right in sign). RPBE met it. Trends between faces are barely tested. No measured case had a halogen, a precursor or a large ligand, or was on Mo or a silicide.", "A random 162 steps were searched again on PET-MAD alone, about three times as hard and from another seed. In rev-vdW-DF2 its top was over 0.1 eV lower (about 14% of a typical barrier) in 24, and that much higher in 11. Only 10 of the lower ones were converged saddles that lead to the products, and those were at most 0.5 eV lower.", "As a test of the program alone, VASP made r²SCAN+rVV10 single points on the same structures for 1099 steps of smaller fragments without spin. Its barriers differed from our DFT code's by a mean 0.004 eV (0.6% of their mean size), and by at most 0.03."], "outcome": "The top is a saddle that was converged on DFT's forces, with a negative curvature along its mode. DFT relaxations from its two sides gave the structures before and after it. Those could stop at 0.05 eV/Å, so either may be a shelf and no true minimum.", "top_above_the_reactants_eV": {"rev-vdW-DF2": 1.79, "r²SCAN+rVV10": 1.86, "optB88-vdW": 1.81, "RPBE": 1.8, "range": "0.07 eV, 4% of their mean size (0.07 eV without RPBE)"}, "reaction_energy_eV": {"rev-vdW-DF2": 0.27, "r²SCAN+rVV10": 0.05, "optB88-vdW": 0.31, "RPBE": 0.24, "range": "0.26 eV, 120% of their mean size (0.26 eV without RPBE)", "signs": "agree"}, "rates": {"about": "By transition-state theory, at kT/h over the highest in free energy of the top and the two sides, with no tunnelling, diffusion or count of equivalent paths. Where two fragments meet, a constant is per site, and is to be multiplied by both coverages. The adsorbate's atoms vibrate harmonically on a rigid slab, with imaginary modes and those under 50 cm⁻¹ raised to that, which understates the entropy of what is loosely bound.", "°C": [200, 300, 400], "forward": {"rev-vdW-DF2_zero_point_change_to_the_top_eV": -0.09, "rev-vdW-DF2_prefactor_over_the_top_at_300_°C_per_s": "6.2e+12", "log10_rate_constant_per_s": {"rev-vdW-DF2": [-5.3, -2.1, 0.2], "r²SCAN+rVV10": [-6.1, -2.7, -0.4], "optB88-vdW": [-5.6, -2.3, 0.0], "RPBE": [-5.5, -2.3, 0.0], "range": [0.8, 0.6, 0.6], "range_without_RPBE": [0.8, 0.6, 0.6]}}, "backward": {"rev-vdW-DF2_zero_point_change_to_the_top_eV": -0.06, "rev-vdW-DF2_prefactor_over_the_top_at_300_°C_per_s": "1.0e+13", "log10_rate_constant_per_s": {"rev-vdW-DF2": [-2.5, 0.2, 2.2], "r²SCAN+rVV10": [-5.7, -2.4, -0.1], "optB88-vdW": [-2.4, 0.3, 2.3], "RPBE": [-3.1, -0.2, 1.8], "range": [3.3, 2.7, 2.4], "range_without_RPBE": [3.3, 2.7, 2.4]}}}, "in_rev-vdW-DF2": {"apart": {"CHCHC*": "C to 1 Ni and 2 Si; C to 1 Si", "C2H2*": "C to 1 Ni and 1 Si (×2)", "C*": "C to 1 Ni and 3 Si"}, "along_the_path": {"before": {"eV_against_the_top_on_the_structures_mesh": -0.63, "parting_C1–C2_Å": 1.54, "bonded": "C to 2 Si; C to 1 Si; C to 1 Ni and 1 Si"}, "top": {"eV_against_the_top_on_the_structures_mesh": 0.0, "parting_C1–C2_Å": 2.1, "bonded": "C to 1 Ni and 2 Si; C to 1 Si; C to 1 Ni and 1 Si"}, "after": {"eV_against_the_top_on_the_structures_mesh": -0.79, "parting_C1–C2_Å": 2.9, "bonded": "C to 2 Ni and 2 Si; C to 1 Ni and 1 Si (×2)"}}, "at_the_top": {"bonds_to_the_slab_Å": {"C1–Si(s)": [1.9, 1.9], "C1–Ni(s)": [2.09], "C2–Si(s)": [1.88], "C4–Si(s)": [1.9], "C4–Ni(s)": [2.05]}, "own_bonds_Å": {"C2–H3": 1.1, "C2–C4": 1.44, "C4–H5": 1.09}, "bader_charge_e": -2.94, "bader_charges_e": {"C1": -1.56, "C2": -0.67, "H3": 0.06, "C4": -0.81, "H5": 0.05}, "work_function_eV": {"clean": 4.92, "with_it": 4.62}, "d_band_centre_of_the_bonded_atoms_when_clean_eV": -2.1, "largest_move_of_a_slab_atom_Å": 0.95, "wavenumbers_cm-1": "357i 260 314 389 413 526 611 646 704 847 1002 1120 1194 3025 3040", "structure_Å": "C1 0.00 0.00 0.08; C2 -0.96 1.43 1.29; H3 -0.41 1.17 2.20; C4 -2.40 1.46 1.31; H5 -2.94 1.14 2.21; Ni(s) 1.03 1.04 -1.42; Si(s) -1.10 -1.51 -0.26; Si(s) 1.82 -0.53 0.19; Si(s) -0.29 2.48 -0.11; Ni(s) -2.73 0.20 -0.27; Si(s) -3.07 2.54 -0.10"}}, "doubts": ["Some of these results are doubtful; see the notes after them."], "notes_on_the_results": {"doubts": ["C* moves distant atoms of the slab by up to 0.46 Å, so its energy may include a change of the face itself.", "The top moves an atom of the slab by 0.95 Å, so it doesn't simply lie on the face as that was cut."]}, "run_times": ["a search for a fragment's poses with the learned potential PET-MAD (95 atoms): 647 s on 16 vCPUs (AMD EPYC).", "a search for a step's saddles with the learned potential PET-MAD (95 atoms): 641 s on 16 vCPUs (AMD EPYC).", "rev-vdW-DF2 search for a saddle and its ends in our DFT code, with the learned potential PET-MAD choosing the steps, 2 runs (95 atoms): 527 to 933 s each on 16 vCPUs (AMD EPYC).", "rev-vdW-DF2 relaxation of a slab in our DFT code (90 atoms): 40 s on 16 vCPUs (AMD EPYC).", "rev-vdW-DF2 single point on a slab in our DFT code, with a search for lower electronic states, 3 runs (90 to 95 atoms): 27 to 439 s each on 16 vCPUs (AMD EPYC).", "r²SCAN+rVV10 single point on a slab in our DFT code, with a search for lower electronic states, 2 runs (90 to 95 atoms): 126 to 264 s each on 16 vCPUs (AMD EPYC, Intel Xeon).", "optB88-vdW single point on a slab in our DFT code, with a search for lower electronic states, 2 runs (90 to 95 atoms): 44 to 62 s each on 16 vCPUs (AMD EPYC).", "RPBE single point on a slab in our DFT code, with a search for lower electronic states, 2 runs (90 to 95 atoms): 29 to 74 s each on 16 vCPUs (AMD EPYC).", "searches for saddles and their ends with a learned potential, and not DFT (95 atoms): 8 s on one shared H100.", "rev-vdW-DF2 force constants of an adsorbate by finite differences in our DFT code (95 atoms): 708 s on 16 vCPUs (AMD EPYC)."]}